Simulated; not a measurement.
{"series": "Fe on Sn's site in SnO2, at each charge, as a scatterer of heat", "what_changes": "the charge", "about": "These values are gathered from the members' own records, and the series may have further members that aren't given here. A pair of members is compared in the methods that have both. The methods disagree on it if two put it in opposite orders, each by more than any stated margin, and it's otherwise too close to tell if one is within that margin. Signs are counted likewise. A percentage is null where the mean size is within the margin. Agreement between methods doesn't show that they're right.", "quantities": [{"quantity": "the thermal resistivity that 1e20 defects per cm³ add at 300 K, in m K/kW", "methods_and_checks": ["Each value is from VASP's force constants in that method, our T-matrix for one defect, and phono3py's Boltzmann equation, with our own sum over the three lowest branches. HSE06 and PBEsol take part of their force constants from r²SCAN, so the three aren't independent. Scattering by free carriers is left out, and for dopants that give them the measured added resistivity is typically four times r²SCAN's. For other impurities r²SCAN's is typically off by a factor of 1.6, either way. Both missed our pass mark of 1.5. Defects nearly always lower the conductivity, so the tally of signs says little here."], "members": [{"member": "a charge of +1", "r²SCAN": 5.11, "HSE06": 5.23, "PBEsol": 6.47}, {"member": "a charge of −1", "r²SCAN": 1.86, "HSE06": 1.82, "PBEsol": 2.17}], "agreement": {"all methods": {"on_each_member's_sign": {"agree": 2, "disagree": 0}, "on_each_pair's_order": {"agree": 1, "disagree": 0}}, "HSE06 against r²SCAN": {"on_each_member's_sign": {"agree": 2, "disagree": 0}, "on_each_pair's_order": {"agree": 1, "disagree": 0}, "mean_difference": 0.04, "mean_absolute_difference_as_percent_of_the_mean_size": 2.3, "mean_absolute_difference_in_changes_between_members_as_percent_of_their_mean_size": 4.9}, "PBEsol against r²SCAN": {"on_each_member's_sign": {"agree": 2, "disagree": 0}, "on_each_pair's_order": {"agree": 1, "disagree": 0}, "mean_difference": 0.835, "mean_absolute_difference_as_percent_of_the_mean_size": 24.0, "mean_absolute_difference_in_changes_between_members_as_percent_of_their_mean_size": 32.3}}}, {"quantity": "the fall in the conductivity, as a mean over directions, at 300 K with 1e20 defects per cm³, in per cent", "methods_and_checks": ["Each value is from VASP's force constants in that method, our T-matrix for one defect, and phono3py's Boltzmann equation, with our own sum over the three lowest branches. HSE06 and PBEsol take part of their force constants from r²SCAN, so the three aren't independent. Scattering by free carriers is left out, and for dopants that give them the measured added resistivity is typically four times r²SCAN's. For other impurities r²SCAN's is typically off by a factor of 1.6, either way. Both missed our pass mark of 1.5. Defects nearly always lower the conductivity, so the tally of signs says little here."], "members": [{"member": "a charge of +1", "r²SCAN": 19.5, "HSE06": 20.0, "PBEsol": 20.0}, {"member": "a charge of −1", "r²SCAN": 8.1, "HSE06": 8.0, "PBEsol": 7.7}], "agreement": {"margin": 1.0, "all methods": {"on_each_member's_sign": {"agree": 2, "disagree": 0}, "on_each_pair's_order": {"agree": 1, "disagree": 0}}, "HSE06 against r²SCAN": {"on_each_member's_sign": {"agree": 2, "disagree": 0}, "on_each_pair's_order": {"agree": 1, "disagree": 0}, "mean_difference": 0.2, "mean_absolute_difference_as_percent_of_the_mean_size": 2.2, "mean_absolute_difference_in_changes_between_members_as_percent_of_their_mean_size": 5.3}, "PBEsol against r²SCAN": {"on_each_member's_sign": {"agree": 2, "disagree": 0}, "on_each_pair's_order": {"agree": 1, "disagree": 0}, "mean_difference": 0.05, "mean_absolute_difference_as_percent_of_the_mean_size": 3.3, "mean_absolute_difference_in_changes_between_members_as_percent_of_their_mean_size": 7.9}}}, {"quantity": "the guest's mean stiffness against being moved alone, as a change in per cent from that of the atom that it replaces", "methods_and_checks": ["Each value is from VASP's force constants in that method, our T-matrix for one defect, and phono3py's Boltzmann equation, with our own sum over the three lowest branches. HSE06 and PBEsol take part of their force constants from r²SCAN, so the three aren't independent. Scattering by free carriers is left out, and for dopants that give them the measured added resistivity is typically four times r²SCAN's. For other impurities r²SCAN's is typically off by a factor of 1.6, either way. Both missed our pass mark of 1.5."], "members": [{"member": "a charge of +1", "r²SCAN": -13.0, "HSE06": -17.0, "PBEsol": -6.0}, {"member": "a charge of −1", "r²SCAN": -51.0, "HSE06": -49.0, "PBEsol": -52.0}], "agreement": {"margin": 2.0, "all methods": {"on_each_member's_sign": {"agree": 2, "disagree": 0}, "on_each_pair's_order": {"agree": 1, "disagree": 0}}, "HSE06 against r²SCAN": {"on_each_member's_sign": {"agree": 2, "disagree": 0}, "on_each_pair's_order": {"agree": 1, "disagree": 0}, "mean_difference": -1.0, "mean_absolute_difference_as_percent_of_the_mean_size": 9.4, "mean_absolute_difference_in_changes_between_members_as_percent_of_their_mean_size": 15.8}, "PBEsol against r²SCAN": {"on_each_member's_sign": {"agree": 2, "disagree": 0}, "on_each_pair's_order": {"agree": 1, "disagree": 0}, "mean_difference": 3.0, "mean_absolute_difference_as_percent_of_the_mean_size": 12.5, "mean_absolute_difference_in_changes_between_members_as_percent_of_their_mean_size": 21.1}}}]}